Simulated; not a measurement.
{"formula": "La2AgIn", "space_group": "Fm-3m", "property": "magnetic ground state among collinear orders", "method": {"name": "r²SCAN", "program": "dft", "known_error": "On metals with no moment on V to Ni or in an f shell in our tests, it told rightly whether a magnet has a net moment or is an antiferromagnet in 4 of 7, gave moments to 7 of 18 that have no magnetic order, and made weak magnets' moments several times too large. Its competing phases and elements may have used any of our builds. Put on one zero, their energies agreed within 0.13 meV per atom in nine of ten, but about one magnetic run in fifty ended in another state."}, "notes": ["The moments are spins alone, and a site's is that within a sphere whose radius is about 0.4 of its atom's shortest bond.", "The polarisation is averaged over about 0.1 eV."], "caution": "Some of these results are doubtful; see the notes after them.", "structure": {"cell": {"a": 7.815}, "sites": [["La", "8c", 0.25, 0.25, 0.25], ["Ag", "4a", 0, 0, 0], ["In", "4b", 0.5, 0.5, 0.5]], "relaxed_in": "r²SCAN", "starting_structure": "a calculated one from the Materials Project"}, "values": {"magnetic_order": "ferromagnetic", "kind_of_order_is_decided_in_this_method": false, "net_moment_μB_per_formula_unit": 0.33, "magnetisation_T": 0.032, "site_moments_μB": {"La": 0.08}, "spin_polarisation_at_fermi_level_percent": 44, "list_of_orders": [{"order": "parallel spins", "energy_meV_per_magnetic_atom": 0}, {"order": "no moments", "energy_meV_per_magnetic_atom": 1.2}]}, "ground_state": {"method": "r²SCAN", "program": "dft", "energy_above_hull_meV_per_atom": 18}, "notes_on_the_results": {"notes": ["By their coarse meshes of k-points, the list's energies can be several meV off.", "The magnetic order is undecided, since the lowest states are too close to rank with confidence. One of them has no moments, and the values are for another. DFT often gives a metal weak moments that the real one lacks, so this one's may not be real.", "No state is clearly lower than this one, of those found from six collinear starts. The list's distances and energies, per La, are from rougher runs with fewer k-points, on the structure relaxed from parallel spins. With the two compared states relaxed and with the full k-points, the best other state lies 2.5 meV per La higher. One rougher run, whose opposed spins are slight within the atomic spheres, ended 2.4 meV per La above parallel spins, and isn't counted among the other states."]}}